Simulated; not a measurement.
{"formula": "MgPt3O6", "space_group": "Cmmm", "property": "electric field gradients and quadrupole couplings", "method": {"name": "r²SCAN", "program": "dft", "known_error": "In our tests on 74 crystals, 83 quadrupole couplings of various elements lay typically 10% from the measured ones, and within 25% four times in five, though small ones can be far off."}, "notes": ["The gradients are for atoms at rest. Vzz is the tensor's principal value of largest size. A coupling is the size of eQVzz/h, for the isotope's tabulated quadrupole moment Q (Stone, IAEA, INDC(NDS)-0833, 2021). A site's number counts its element's sites in the structure's order.", "Spin–orbit coupling is left out, which can move the gradients at and beside Pt. In our tests it moved some heavy elements' by next to nothing, and Bi's in Bi₂Se₃ by over half."], "caution": "Some of these results are doubtful; see the notes after them.", "values": {"sites": {"Mg": {"Vzz_1e21_V_per_m2": 1.95, "asymmetry": 0.36, "Vzz_axis": "along a", "isotope": "25Mg", "quadrupole_coupling_size_MHz": 9.4, "highest_NQR_line_MHz": 2.75}, "Pt1": {"Vzz_1e21_V_per_m2": null}, "Pt2": {"Vzz_1e21_V_per_m2": null}, "O1": {"Vzz_1e21_V_per_m2": -13.8, "asymmetry": 0.63, "isotope": "17O", "quadrupole_coupling_size_MHz": 8.52, "highest_NQR_line_MHz": 2.4}, "O2": {"Vzz_1e21_V_per_m2": -11.5, "asymmetry": 0.21, "isotope": "17O", "quadrupole_coupling_size_MHz": 7.13, "highest_NQR_line_MHz": 2.12}}}, "structure": {"cell": {"a": 7.094, "b": 9.909, "c": 3.187}, "sites": [["Mg", "2a", 0, 0, 0], ["Pt", "2b", 0.5, 0, 0], ["Pt", "4f", 0.25, 0.25, 0.5], ["O", "4j", 0, 0.1482, 0.5], ["O", "8p", 0.2129, 0.3727, 0]], "relaxed_in": "r²SCAN", "starting_structure": "a calculated one from the Materials Project"}, "ground_state": {"method": "r²SCAN", "program": "dft", "energy_above_hull_meV_per_atom": 0, "magnetic_order": "none"}, "notes_on_the_results": {"notes": ["In 10²¹ V/m², Vzz comes out as −6.45 (asymmetry 0.86) at Pt1 and +9.7 (asymmetry 0.85) at Pt2. That isn't given as a value, since it's what is left of large parts that cancel, on which our codes have disagreed.", "Where the asymmetry is near 1, Vzz's sign and axis say little.", "The remaining notes are on the crystal's structure and ground state.", "In our tests on compounds of Rh, Ir, Pd, Pt or Au with oxygen or a halogen, so narrow a gap in r²SCAN was typically 45 to 65% narrower than HSE06's, which may itself be too wide."]}, "run_times": {"this_property": ["r²SCAN single point with electric field gradients (10 atoms, 336 k-points): 12 s on 4 vCPUs (AMD EPYC)."]}}